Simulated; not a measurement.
{"formula": "ScAlGe", "space_group": "Pnma", "property": "plasma frequency and Fermi velocity", "method": {"name": "r²SCAN", "program": "The DFT code and BoltzTraP2 26.3.1", "known_error": "In our tests on 28 metals, its plasma frequencies missed the measured ones by 13% in the median and were mostly too high, most of all in the magnets Fe and FeSn, at 1.7 and 2.6 times the measured."}, "notes": ["BoltzTraP2 interpolated the bands from 2890 irreducible k-points. The sums over the Fermi surface are at 300 K, without spin–orbit coupling. The plasma frequency is Drude's, unscreened. All electrons are taken to have one mean free path λ, which isn't calculated. Correlations that make electrons heavier are left out."], "structure": {"cell": {"a": 6.589, "b": 3.931, "c": 8.24}, "sites": [["Sc", "4c", 0.0243, 0.25, 0.1711], ["Al", "4c", 0.1605, 0.25, 0.5729], ["Ge", "4c", 0.2725, 0.25, 0.8754]], "relaxed_in": "r²SCAN", "starting_structure": "a calculated one from the Alexandria database"}, "values": {"plasma_frequency_eV": 2.96, "rms_fermi_velocity_1e5_m_per_s": 4.31, "resistivity_times_mean_free_path_1e-16_ohm_m2": 27.7, "lowest_plasma_frequency_eV": 2.31, "highest_plasma_frequency_eV": 3.53, "resistivity_times_mean_free_path_along_best_axis_1e-16_ohm_m2": 22.2, "resistivity_times_mean_free_path_along_worst_axis_1e-16_ohm_m2": 36.3}, "ground_state": {"method": "r²SCAN", "program": "dft", "energy_above_hull_meV_per_atom": 52, "magnetic_order": "none"}, "notes_on_the_results": {"notes": ["The plasma frequency is 3.53 eV along c, 2.92 along b and 2.31 along a, with a root mean square of 2.96. On their own k-mesh, these sums have 0.32 states per eV and atom at the Fermi level.", "The resistivity times λ is 22.2 × 10⁻¹⁶ Ω m² along c, 28.0 along b and 36.3 along a, with a harmonic mean of 27.7.", "The remaining notes are on the crystal's structure and ground state.", "The crystal lies 52 meV per atom above another structure of this formula, one from the Materials Project in space group Cmcm."]}, "run_times": {"this_property": ["r²SCAN single point with band energies, 10 runs (12 atoms, 200 k-points): from 5 s (bands at 69 k-points) to 38 s (bands at 1,445 k-points) on 16 vCPUs (Intel Xeon), summing to 3.5 min.", "BoltzTraP2, band interpolation and Boltzmann transport, 5 runs (12 atoms, 8 bands): from 4 s (69 irreducible k-points) to 47 s (2,890 irreducible k-points) on 4 vCPUs (Intel Xeon), summing to 68 s.", "Together these used 61 vCPU-minutes."]}}